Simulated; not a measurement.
{"formula": "PrRuSn", "space_group": "Pnma", "property": "electric field gradients and quadrupole couplings", "method": {"name": "r²SCAN", "program": "our DFT code", "known_error": "In our tests on 74 crystals, 83 quadrupole couplings of various elements lay typically 10% from the measured ones, and within 25% four times in five, though small ones can be far off."}, "notes": ["The gradients are for atoms at rest. Vzz is the tensor's principal value of largest size. A coupling is the size of eQVzz/h, for the isotope's tabulated quadrupole moment Q (Stone, IAEA, INDC(NDS)-0833, 2021).", "Spin–orbit coupling is left out, which can move the gradients at and beside Sn. In our tests it moved some heavy elements' by next to nothing, and Bi's in Bi₂Se₃ by over half.", "In our tests on five metals of lanthanides with 4f in the core, each relaxed in both codes, our DFT code's and VASP's gradients at atoms other than the lanthanide and Pt differed by up to a quarter, and small ones and their asymmetries by more.", "Any hyperfine field from the 4f moments of Pr is left out.", "The remaining notes are on the crystal's structure and ground state.", "A real form can lie above another if it is made at high pressure or temperature. DFT can also misrank two forms, as r²SCAN puts rutile above anatase, and hcp Co above bcc.", "Pr is calculated as trivalent, with its 4f electrons held in the core, so their moment and levels are left out. Its PAW file is pslibrary's, regenerated with an added f projector that was set by agreement with VASP.", "The ground state's values with spin–orbit coupling are our DFT code's without it, plus the changes that VASP finds in r²SCAN, since our DFT code can't add it with our PAW files that hold 4f electrons in the core."], "caution": "Some of these results are doubtful; see the notes after them.", "structure": {"cell": {"a": 7.696, "b": 4.864, "c": 7.352}, "sites": [["Pr", "4c", 0.0334, 0.25, 0.1904], ["Ru", "4c", 0.3506, 0.25, 0.9417], ["Sn", "4c", 0.1941, 0.25, 0.6129]], "relaxed_in": "r²SCAN", "starting_structure": "a calculated one from the Materials Project"}, "values": {"sites": {"Pr": {"Vzz_1e21_V_per_m2": null}, "Ru": {"Vzz_1e21_V_per_m2": 7.3, "asymmetry": 0.31, "Vzz_axis": "towards a neighbouring Sn", "isotope": "101Ru", "quadrupole_coupling_size_MHz": 81.2, "highest_NQR_line_MHz": 23.9}, "Sn": {"Vzz_1e21_V_per_m2": 10.4, "asymmetry": 0.7}}}, "ground_state": {"method": "r²SCAN", "program": "our DFT code", "energy_above_hull_meV_per_atom": 58, "magnetic_order_without_4f_moments": "none"}, "notes_on_the_results": {"notes": ["In 10²¹ V/m², Vzz comes out as +5.83 (asymmetry 0.29) at Pr. That isn't given as a value, since the 4f electrons are frozen as a round shell, which leaves out their own gradient.", "By Löwdin's projections, Ru's d orbitals hold 7.56 electrons, and dxy + dx²−y² − (dxz + dyz)/2 − dz² is +0.10, with z along the axis of Vzz. These counts move charge from anions to cations, so they compare only between sites with like neighbours, and to about 0.03 electron. A positive imbalance makes Vzz more positive, but uneven p orbitals, which aren't counted, often outweigh it.", "At Sn, a coarser mesh of k-points may change the gradient by up to a quarter, or by 0.04 × 10²¹ V/m² where it is small.", "The remaining notes are on the crystal's structure and ground state.", "Another structure of this formula, one built by analogy with a form of PrRuGe, in space group P4/nmm, lies 21 meV per atom below the crystal."]}, "run_times": {"this_property": ["Our DFT code, r²SCAN single point with electric field gradients, 2 runs (12 atoms): 14 s (320 k-points) and 25 s (648 k-points) on 16 vCPUs (AMD EPYC).", "Our DFT code, r²SCAN single point (12 atoms, 320 k-points): 16 s on 16 vCPUs (AMD EPYC).", "Together these used 15 vCPU-minutes."]}}